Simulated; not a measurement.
{"step": "Ti(N(CH3)2)4* → Ti(CH3NCH2)(N(CH3)2)3* + H*", "face": "C49-TiSi₂(021)", "about": "Part of a network of reactions for the thermal atomic layer deposition of TiSi2 on itself. The slab was cut from the crystal at rev-vdW-DF2's lattice (a = 3.537, b = 13.585, c = 3.572 Å), and is 8.6 Å thick, with its lowest 56% of atoms held and Si outermost. In rev-vdW-DF2 it had the lowest surface energy, by only 0.1%, of 34 endings of 9 low-index faces that aren't polar, each in its smallest cell, at chemical potentials midway between those of the film's equilibria with its two neighbouring solids. In rev-vdW-DF2's tests of this slab with Cl, CO and an adatom, a finer k-mesh than the energies' moved an energy of adsorption by up to 0.010 eV (0.7%), a wider cell (where the site was the same) by 0.01 eV (0.8%), and more held layers by 0.04 eV (3.3%), where the percentages are of those energies' mean size. By rev-vdW-DF2's static energies this ending would take up more Si even at the film's Si-poor limit, so a lone fragment here binds to a face that would probably be partly covered. The solid TiSi2 of a cycle's reactions is the usual form, against which this one's static energy is -0.015 eV an atom in rev-vdW-DF2. The film is taken to be this form of the crystal, though it may grow in another, or be amorphous.", "method": "Plane-wave PAW DFT in our DFT code. rev-vdW-DF2 made the structures and vibrations, from starts that learned potentials proposed, and r²SCAN+rVV10, optB88-vdW and RPBE are single points on those structures. optB88-vdW is close kin to rev-vdW-DF2, so their agreement shows little, and RPBE has no dispersion, so it binds large fragments too weakly. A star marks what is adsorbed. Each fragment is alone in its cell on a clean face, where a film that grows is crowded and rough. Energies are electronic, with no zero-point energy unless they say so. The slab is Ti42Si84, with its lowest 70 atoms held, in a cell of 1.90 nm² by 27.5 Å, with a dipole correction. Its k-mesh is 2×2 shifted for structures and 2×2 shifted for energies, which are extrapolated from a Gaussian smearing of 0.2 eV. Each energy had a search for lower electronic states. rev-vdW-DF2's also tested for a magnet, and the other methods have spin only where it found one. Wavenumbers are with the slab held still, so by the reduced mass the stretch of a bond to one of its atoms is too low, by up to about half where that atom is much the lighter. Reactants and products are each at their lowest found, and apart, from runs that aren't among those timed here. For a metal complex that any cycle doses, a whole silane, H2, O2, O3 and N2O, that is only among the forms in which it lands from the gas. Free molecules and solids were relaxed in rev-vdW-DF2 too, in cells and meshes of their own, and each method has one cutoff for them and the slab. Atoms count as bonded within 1.22 times the sum of their covalent radii plus 0.1 Å, and hollows of different stacking aren't told apart.", "search": "The learned potential PET-MAD began 18 scans and 40 guesses with the bonds half made, and refined the lowest, which it also tried at 24 other places. Another learned potential climbed from 32 copies of the lowest tops. DFT tried 3 of the lowest paths, and a lower one may exist. Moves between sites and conformers are taken to be faster than the step. One calculator jumped between all these structures, which is the likely cause of any warning on its trajectory's energy.", "known_errors": ["Against 15 barriers of small molecules on Ru, Rh, Ir and NiAl, derived from measurements (three are those of functionals that match molecular beams, one of them RPBE), the mean absolute error was 0.41 eV (46% of the mean size) in rev-vdW-DF2, 0.50 (55%) in r²SCAN+rVV10, 0.35 (39%) in optB88-vdW and 0.16 (18%) in RPBE. On average rev-vdW-DF2 put the 7 from the gas 0.56 eV (77%) too low, the 5 splittings on the surface 0.29 eV (31%) too low and the 3 recombinations 0.28 eV (22%) too high. In rev-vdW-DF2, 29 differences between them of over 0.2 eV (0.87 on average) were 58% off, and 86% had the right sign. So rev-vdW-DF2 missed our pass mark (0.2 eV and 25%, with differences under 50% off and 85% right in sign). RPBE met it. Trends between faces are barely tested. No measured case had a halogen, a precursor or a large ligand, or was on Mo or a silicide.", "In all 26 whole reactions that were checked against tabulated enthalpies (of metal halides, carbonyls and RuO₄), all four methods put the way from the gaseous precursor to the film too far uphill, by a mean 1.6 to 1.9 eV a molecule (47% to 57% of the mean size). Their spread doesn't show this error, and how it's shared among the steps is unknown.", "A random 162 steps were searched again on PET-MAD alone, about three times as hard and from another seed. In rev-vdW-DF2 its top was over 0.1 eV lower (about 14% of a typical barrier) in 24, and that much higher in 11. Only 10 of the lower ones were converged saddles that lead to the products, and those were at most 0.5 eV lower.", "As a test of the program alone, VASP made r²SCAN+rVV10 single points on the same structures for 1099 steps of smaller fragments without spin. Its barriers differed from our DFT code's by a mean 0.004 eV (0.6% of their mean size), and by at most 0.03."], "outcome": "The top is a saddle that was converged on DFT's forces, with a negative curvature along its mode. DFT relaxations from its two sides gave the structures before and after it. Those could stop at 0.05 eV/Å, so either may be a shelf and no true minimum.", "top_above_the_reactants_eV": {"rev-vdW-DF2": 1.01, "r²SCAN+rVV10": 1.1, "optB88-vdW": 1.06, "RPBE": 1.12, "range": "0.11 eV, 10% of their mean size (0.09 eV without RPBE)"}, "top_above_the_free_molecule_eV": {"rev-vdW-DF2": -0.75, "r²SCAN+rVV10": -0.96, "optB88-vdW": -0.75, "RPBE": 1.88, "range": "2.84 eV, 262% of their mean size (0.21 eV without RPBE)", "signs": "differ, but only by RPBE's"}, "reaction_energy_eV": {"rev-vdW-DF2": -0.66, "r²SCAN+rVV10": -0.81, "optB88-vdW": -0.6, "RPBE": -0.4, "range": "0.41 eV, 66% of their mean size (0.21 eV without RPBE)", "signs": "agree"}, "rates": {"about": "By transition-state theory, at kT/h over the highest in free energy of the top and the two sides, with no tunnelling, diffusion or count of equivalent paths. Where two fragments meet, a constant is per site, and is to be multiplied by both coverages. The adsorbate's atoms vibrate harmonically on a rigid slab, with imaginary modes and those under 50 cm⁻¹ raised to that, which understates the entropy of what is loosely bound.", "°C": [200, 300, 400], "forward": {"rev-vdW-DF2_zero_point_change_to_the_top_eV": -0.19, "rev-vdW-DF2_prefactor_over_the_top_at_300_°C_per_s": "6.4e+12", "log10_rate_constant_per_s": {"rev-vdW-DF2": [4.1, 5.7, 6.8], "r²SCAN+rVV10": [3.0, 4.8, 6.1], "optB88-vdW": [3.5, 5.2, 6.4], "RPBE": [2.9, 4.7, 6.0], "range": [1.2, 1.0, 0.8], "range_without_RPBE": [1.1, 0.9, 0.7]}}, "backward": {"rev-vdW-DF2_zero_point_change_to_the_top_eV": -0.04, "rev-vdW-DF2_prefactor_over_the_top_at_300_°C_per_s": "1.3e+13", "log10_rate_constant_per_s": {"rev-vdW-DF2": [-4.3, -1.2, 1.0], "r²SCAN+rVV10": [-6.9, -3.4, -0.9], "optB88-vdW": [-4.2, -1.1, 1.1], "RPBE": [-2.7, 0.1, 2.1], "range": [4.2, 3.5, 3.0], "range_without_RPBE": [2.7, 2.3, 2.0]}}, "from_the_gas": {"about": "Of an ideal gas that is trapped at every collision, and then either leaves or takes this step, on 15 sites a nm².", "collisions_per_site_and_s_at_10_Pa": [5400.0, 4900.0, 4500.0], "log10_chance_per_collision": {"rev-vdW-DF2": [-2.2, -3.6, -4.5], "r²SCAN+rVV10": [-0.3, -1.8, -3.0], "optB88-vdW": [-2.2, -3.6, -4.5], "RPBE": [-30.2, -26.7, -24.2], "range": [29.9, 24.9, 21.2], "range_without_RPBE": [1.9, 1.8, 1.5]}}}, "in_rev-vdW-DF2": {"apart": {"Ti(N(CH3)2)4*": "Ti to 1 Si; N to 1 Si (×2)", "Ti(CH3NCH2)(N(CH3)2)3*": "Ti to 3 Si and 1 Ti; C to 1 Si; N to 1 Si (×2)", "H*": "H to 1 Si"}, "along_the_path": {"before": {"eV_against_the_top_on_the_structures_mesh": -1.0, "parting_C11–H14_Å": 1.12, "bonded": "Ti to 1 Si; N to 1 Si (×2)"}, "top": {"eV_against_the_top_on_the_structures_mesh": 0.0, "parting_C11–H14_Å": 1.75, "bonded": "Ti to 1 Si; N to 1 Si (×2); C to 1 Ti; H to 1 Si and 1 Ti"}, "after": {"eV_against_the_top_on_the_structures_mesh": -0.38, "parting_C11–H14_Å": 2.81, "bonded": "Ti to 1 Si; N to 1 Si (×2); C to 1 Ti; H to 1 Si and 1 Ti"}}, "at_the_top": {"bonds_to_the_slab_Å": {"Ti1–Si(s)": [2.97], "N6–Si(s)": [1.9], "C11–Ti(s)": [2.41], "H14–Si(s)": [1.82], "H14–Ti(s)": [1.84], "N15–Si(s)": [1.83]}, "own_bonds_Å": {"Ti1–N6": 2.31, "C2–N6": 1.49, "N6–C7": 1.48, "Ti1–N15": 2.29, "C11–N15": 1.49, "N15–C16": 1.48, "Ti1–N24": 1.91, "C20–N24": 1.45, "N24–C25": 1.46, "Ti1–N33": 1.94, "C29–N33": 1.46, "N33–C34": 1.46}, "bader_charge_e": -1.04, "bader_charges_e": {"Ti1": 1.81, "C2": 0.28, "N6": -1.34, "C7": 0.28, "C11": -0.01, "N15": -1.41, "C16": 0.3, "C20": 0.33, "N24": -1.09, "C25": 0.32, "C29": 0.33, "N33": -1.07, "C34": 0.32}, "work_function_eV": {"clean": 4.95, "with_it": 3.79}, "d_band_centre_of_the_bonded_atoms_when_clean_eV": 1.02, "largest_move_of_a_slab_atom_Å": 0.36, "wavenumbers_cm-1": "856i 38 64 70 86 97 100 129 132 147 164 178 183 194 206 218 232 239 251 252 259 266 276 279 297 315 317 337 339 348 354 376 388 443 450 484 529 543 560 627 706 857 865 924 931 989 1000 1023 1024 1044 1050 1069 1084 1094 1100 1102 1104 1107 1110 1114 1131 1188 1213 1218 1219 1371 1377 1377 1379 1398 1401 1402 1405 1406 1409 1418 1423 1424 1429 1432 1435 1438 1441 1443 1450 1452 1456 1466 2860 2869 2874 2880 2897 2903 2904 2908 2910 2915 2922 2926 2960 2968 2974 2983 2992 3018 3021 3022 3042 3045 3050", "structure_Å": "Ti1 0.00 0.00 2.03; C2 0.86 3.03 2.63; H3 1.84 2.76 2.23; H4 0.72 4.12 2.51; H5 0.82 2.78 3.70; N6 -0.22 2.29 1.91; C7 -1.51 2.68 2.53; H8 -1.60 3.78 2.57; H9 -1.56 2.28 3.56; H10 -2.35 2.29 1.95; C11 -0.06 -3.06 1.23; H12 -0.10 -3.63 2.17; H13 -1.06 -2.63 1.05; H14 0.37 -4.65 0.63; N15 0.94 -1.97 1.34; C16 2.10 -2.43 2.14; H17 2.95 -1.76 2.02; H18 2.41 -3.44 1.80; H19 1.82 -2.48 3.20; C20 -2.97 -0.37 2.83; H21 -3.18 0.45 2.14; H22 -3.41 -0.12 3.82; H23 -3.50 -1.26 2.44; N24 -1.55 -0.63 2.96; C25 -1.35 -1.74 3.88; H26 -0.29 -1.99 4.00; H27 -1.88 -2.64 3.52; H28 -1.75 -1.50 4.88; C29 0.73 0.36 4.93; H30 1.12 -0.45 5.57; H31 1.10 1.31 5.36; H32 -0.36 0.37 4.99; N33 1.18 0.21 3.55; C34 2.63 0.40 3.51; H35 2.92 1.39 3.91; H36 3.02 0.33 2.48; H37 3.14 -0.37 4.12; Si(s) -1.83 0.05 -0.31; Si(s) -0.11 2.86 0.09; Ti(s) -0.28 -4.01 -0.98; Si(s) 0.30 -6.37 0.03; Si(s) 1.26 -1.60 -0.42"}}, "notes": ["Ti(N(CH3)2)4* is taken as it lands from the gas, with no full bond from its Ti to the slab. A form with one may be much lower, and may be the one in which it lands on another face.", "Whatever has over nine atoms other than H is in a wider cell than the rest. Each energy is taken against its own cell's clean slab.", "In RPBE the reactant lies above the free molecule at this structure, so that method's rates here mean little."], "run_times": ["a search for a fragment's poses with the learned potential PET-MAD (163 atoms): 1,872 s on 16 vCPUs (AMD EPYC).", "a search for a step's saddles with the learned potential PET-MAD (163 atoms): 2,473 s on 16 vCPUs (AMD EPYC).", "rev-vdW-DF2 search for a saddle and its ends in our DFT code, with the learned potential PET-MAD choosing the steps, 2 runs (163 atoms): 1,017 to 2,976 s each on 16 vCPUs (AMD EPYC, Intel Xeon).", "rev-vdW-DF2 relaxation of a slab in our DFT code (126 atoms): 64 s on 16 vCPUs (AMD EPYC).", "rev-vdW-DF2 single point on a slab in our DFT code, with a search for lower electronic states, 3 runs (126 to 163 atoms): 142 to 431 s each on 16 vCPUs (AMD EPYC, Intel Xeon).", "r²SCAN+rVV10 single point on a slab in our DFT code, with a search for lower electronic states, 2 runs (126 to 163 atoms): 306 to 318 s each on 16 vCPUs (Intel Xeon).", "optB88-vdW single point on a slab in our DFT code, with a search for lower electronic states, 2 runs (126 to 163 atoms): 54 to 140 s each on 16 vCPUs (AMD EPYC, Intel Xeon).", "RPBE single point on a slab in our DFT code, with a search for lower electronic states, 2 runs (126 to 163 atoms): 38 to 52 s each on 16 vCPUs (AMD EPYC).", "searches for saddles and their ends with a learned potential, and not DFT (163 atoms): 21 s on one shared H100.", "rev-vdW-DF2 force constants of an adsorbate by finite differences in our DFT code, 7 runs (163 atoms): 1,135 to 1,680 s each on 16 vCPUs (AMD EPYC, Intel Xeon)."]}